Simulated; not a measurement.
{"formula": "TlCuPdF5", "space_group": "Imma", "property": "magnetic ground state among collinear orders", "method": {"name": "r²SCAN+U (U = 3 eV on Cu)", "program": "dft", "known_error": "It can choose the wrong order, or give one to a crystal that really has none, and on three antiferromagnets of divalent Cu in our tests, r²SCAN with a U made the strongest coupling 1.3 to 1.9 times the measured one. Its competing phases and elements may have used any of our builds. Put on one zero, their energies agreed within 0.13 meV per atom in nine of ten, but about one magnetic run in fifty ended in another state."}, "notes": ["The moments are spins alone, and a site's is that within a sphere whose radius is about 0.4 of its atom's shortest bond.", "The values with spin–orbit coupling rest on a further run, with no atom moved and the spins started along c. All the others leave it out.", "In our tests on five chlorides and bromides, the gap in r²SCAN with a U was up to 1.5 eV too narrow. We have tested no fluoride, whose gap may be several eV too narrow.", "Where Cu is beyond divalent, the gap and the moments can be false: r²SCAN with a U gave both to LaCuO₃, whose films are paramagnetic metals (Wang et al., arXiv:2504.07369, 2025)."], "caution": "Some of these results are doubtful; see the notes after them.", "values": {"magnetic_order": "antiferromagnetic", "kind_of_order_is_decided_in_this_method": true, "net_moment_μB_per_formula_unit": 0.0, "site_moments_μB": {"Cu": [0.81, -0.81]}, "with_spin_orbit": {"sizes_of_spin_moments_μB": {"Cu": 0.81}}, "without_it_on_the_same_k_points": {"sizes_of_spin_moments_μB": {"Cu": 0.81}}, "list_of_orders": [{"order": "the ground state's order (spins opposed in all of the Cu–Cu pairs at 3.61 Å, all at 6.28 Å and none at 6.31 Å)", "energy_meV_per_magnetic_atom": -18.2}, {"order": "spins opposed in all of the Cu–Cu pairs at 3.61 Å, half at 6.28 Å and all at 6.31 Å", "energy_meV_per_magnetic_atom": -18.2}, {"order": "spins opposed in all of the Cu–Cu pairs at 3.61 Å, none at 6.28 Å and none at 6.31 Å", "energy_meV_per_magnetic_atom": -18.0}, {"order": "spins opposed in half of the Cu–Cu pairs at 3.61 Å, half at 6.28 Å and all at 6.31 Å", "energy_meV_per_magnetic_atom": -9.0}, {"order": "parallel spins", "energy_meV_per_magnetic_atom": 0}]}, "structure": {"cell": {"a": 6.309, "b": 7.235, "c": 10.85}, "sites": [["Tl", "4e", 0, 0.25, 0.5849], ["Cu", "4a", 0, 0, 0], ["Pd", "4c", 0.25, 0.25, 0.25], ["F", "4e", 0, 0.25, 0.9444], ["F", "16j", 0.2467, 0.0579, 0.1207]], "relaxed_in": "r²SCAN+U (U = 3 eV on Cu)", "starting_structure": "a calculated one, made by putting other elements into a structure from the Materials Project or the Crystallography Open Database and relaxing it with the learned potential PET-OMat"}, "ground_state": {"method": "r²SCAN+U", "program": "dft", "energy_above_hull_meV_per_atom": 19}, "notes_on_the_results": {"notes": ["By their coarse meshes of k-points, the list's energies can be several meV off.", "Spins are opposed in all of the Cu–Cu pairs at 3.62 Å. The spins form alternating (011) layers, 3.0 Å apart. The pairs that F bridges at over 140° are Cu–F–Cu at 3.62 Å (143°), all opposed.", "This is the lowest state found from nine collinear starts. The list's distances and energies, per Cu, are from rougher runs with fewer k-points, on the structure relaxed from parallel spins. With the two compared states relaxed and with the full k-points, this state lies 18.9 meV per Cu below parallel spins. The list leaves out further states, from −8.9 up.", "The electrons with a U may settle in several states, and this is the lowest that a search found in this cell."]}}